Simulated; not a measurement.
{"formula": "CsRb2LiBr4", "space_group": "Cmcm", "property": "band gap", "method": {"name": "HSE06, without phonons or spin–orbit coupling, but for the values that name the coupling", "program": "dft"}, "notes": ["The change that spin–orbit coupling makes to the gap is from HSE06 made self-consistent with it."], "values": {"band_gap_eV": 5.4, "gap_type": "direct", "valence_top_at": "Γ", "conduction_bottom_at": "Γ", "least_direct_gap_eV": 5.4, "band_gap_with_spin_orbit_eV": 5.26, "least_direct_gap_with_spin_orbit_eV": 5.26}, "structure": {"cell": {"a": 4.648, "b": 15.834, "c": 16.524}, "sites": [["Cs", "4c", 0, 0.0976, 0.25], ["Rb", "8f", 0, 0.3624, 0.0506], ["Li", "4c", 0, 0.8268, 0.25], ["Br", "4a", 0, 0, 0], ["Br", "4c", 0, 0.4125, 0.25], ["Br", "8f", 0, 0.2708, 0.632]], "relaxed_in": "r²SCAN+rVV10", "starting_structure": "a calculated one from the Alexandria database"}, "ground_state": {"method": "r²SCAN+rVV10", "program": "dft", "energy_above_hull_meV_per_atom": 34, "band_gap_eV": 4.75, "magnetic_order": "none"}, "notes_on_the_results": {"on_the_method": {"known_error": "In our tests on ten ionic halides to which it gave 4 to 6 eV, HSE06 was 1.1 to 2.6 eV narrower than the measured band gap."}}, "run_times": {"this_property": ["HSE06 single point with band energies (16 atoms, 12 k-points, bands at 3 k-points): 14 s on 16 vCPUs (Intel Xeon).", "r²SCAN+SOC single point with band energies (16 atoms, 12 k-points, with a search for the band edges over many further k-points): 26 s on 16 vCPUs (Intel Xeon).", "HSE06+SOC single point (16 atoms, 12 k-points): 68 s on 16 vCPUs (Intel Xeon).", "r²SCAN single point, 2 runs (16 atoms): 17 s (20 k-points) and 32 s (80 k-points) on 4 vCPUs (Intel Xeon).", "r²SCAN single point with band energies (16 atoms, 20 k-points, bands at 28 k-points): 7 s on 16 vCPUs (Intel Xeon).", "r²SCAN single point with band energies (16 atoms, 20 k-points, bands at 4 k-points): 16 s on 4 vCPUs (Intel Xeon).", "Together these used 35 vCPU-minutes."]}}